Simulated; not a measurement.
{"formula": "RbNbO3", "space_group": "P4mm", "property": "point defect", "of": {"defect": "W on Nb's site"}, "method": {"name": "DD-RSH-CAM supercell at one k-point, with the atoms held where r²SCAN left them after a search in PBEsol, and corrected for its size", "program": "VASP 6.6.1, with our DFT code for the band gap and the permittivities, and pydefect 0.10.1 for the correction", "known_error": "Seventeen donors' levels were 0.19 eV from measured ones on average, but the six deeper than 0.1 eV were 0.4 off and the worst 1.7."}, "notes": ["Charges from +1 to −1 were calculated, in a supercell of 50 atoms whose images lie 10.2 Å apart. There, at one mean-value k-point, away from Γ, VASP relaxed ten defect structures with PBEsol, and then, with r²SCAN, the best at each charge that the defect held. A relaxation stops, often at its first step in the second functional, once it is predicted to gain under 4 meV more in the first or 8 meV in the second, and that gain is counted. One that runs out of steps may have up to 50 meV left. The size correction (after Kumagai and Oba) uses a static permittivity of 6 to 42 by axis.", "The remaining notes are on the crystal's structure and ground state.", "The measured crystal that matches it was made under high pressure, and may be only metastable at normal pressure.", "A real form can lie above another if it is made at high pressure or temperature. DFT can also misrank two forms, as r²SCAN puts rutile above anatase, and hcp Co above bcc.", "The gap in r²SCAN is typically 20 to 30% too narrow, by our tests."], "caution": "Some of these results are doubtful; see the notes after them.", "structure": {"cell": {"a": 3.837, "c": 5.506}, "sites": [["Rb", "1a", 0, 0, 0], ["Nb", "1b", 0.5, 0.5, 0.5083], ["O", "1b", 0.5, 0.5, 0.1854], ["O", "2c", 0.5, 0, 0.5974]], "relaxed_in": "r²SCAN", "starting_structure": "a measured one from the Crystallography Open Database"}, "values": {"stable_charges": null, "transition_levels": null}, "ground_state": {"method": "r²SCAN", "program": "our DFT code", "energy_above_hull_meV_per_atom": 19, "magnetic_order": "none"}, "notes_on_the_results": {"notes": ["VASP then ran DD-RSH-CAM on two of the defect's structures and on the perfect cell, with the atoms held. Those are the states that were stable in r²SCAN or might become so, with any other spin that lay lowest in PBEsol but that neither of the two could hold, and the hybrid hasn't tested any other charge. The valence-band top is the perfect cell's highest level, moved by r²SCAN's step from its k-point to the true top, and the gap of 4.6 eV is DD-RSH-CAM's by our DFT code. DD-RSH-CAM's share of exact exchange falls from 100% at short range to 26% at long range, which is the inverse of the crystal's electronic permittivity, and is half way between at 0.4 Å. Where a band edge is made of d levels whose shell isn't full, DD-RSH-CAM's gap can be far too wide: by 1 to 3 eV in the monoxides from MnO to NiO (Liu et al., 2020, J. Phys.: Condens. Matter 32, 015502). In our tests it is 0.7 eV too wide in TiO₂, whose shell is empty, and in LiCoO₂, whose cobalt has no moment, it is 6.5 eV where HSE06 gives 4.2.", "Its levels in DD-RSH-CAM aren't settled, since at a charge of 0 a carrier has a wide orbital, which in so small a cell gains up to 0.5 eV too much by exchange with itself.", "Counting from the valence-band top, the study from r²SCAN's energies, in HSE06's gap of 3.1 eV, has (+1/0) shallow, about 0.014 eV from the conduction-band bottom by a hydrogen-like model.", "These further numbers aren't settled. By DD-RSH-CAM's own states, at +1 and 0, (+1/0) lies 0.87 eV below the conduction-band bottom. The energy of so spread an electron depends on the cell. At its one k-point, the perfect crystal's lowest empty level lies 0.00 eV above the conduction-band bottom, and the electron gains up to 0.49 eV by exchange with itself.", "The remaining notes are on the crystal's structure and ground state.", "The crystal's relaxation moved far from the starting structure.", "Its volume ends 17% larger and its cell's c ends 28% longer than in the measured structure from which it began, which is beyond the usual error.", "The crystal lies 19 meV per atom above another structure of this formula, a measured one (COD 1530739) in space group P-1."]}, "run_times": {"this_property": ["Our DFT code, r²SCAN DFPT permittivity and Born charges with their ground state (5 atoms, 100 k-points, further k-points of its own for the field's response): 26 s on 4 vCPUs (Intel Xeon).", "Our DFT code, RPA@r²SCAN dielectric matrix at one q-point with its ground state (5 atoms, 4 k-points, 728 empty bands, 150 eV screening cutoff): 12 s on 4 vCPUs (Intel Xeon).", "Our DFT code, DD-RSH-CAM single point (5 atoms, 108 k-points): 15 s on 16 vCPUs (Intel Xeon).", "Our DFT code, DD-RSH-CAM's screened stand-in single point with band energies (5 atoms, 108 k-points, bands at 2 k-points): 17 s on 16 vCPUs (Intel Xeon).", "Our DFT code, r²SCAN single point (5 atoms, 100 k-points): 6 s on 4 vCPUs (Intel Xeon).", "Our DFT code, HSE06 single point with band energies (5 atoms, 108 k-points, bands at 2 k-points): 11 s on 16 vCPUs (AMD EPYC).", "Our DFT code, r²SCAN single point with band energies (5 atoms, 216 k-points, bands at 4 k-points): 11 s on 4 vCPUs (Intel Xeon).", "Our DFT code, r²SCAN DFPT Γ-point phonons, permittivity and Born charges with their ground state (5 atoms, 100 k-points, further k-points of its own for the field's response): 63 s on 4 vCPUs (Intel Xeon).", "pydefect, finite-size charge corrections, 10 runs: 2 s each on 4 vCPUs, summing to 20 s.", "Its runs, timed or not, include those on the perfect crystal, and the semilocal search for the defect's structures."]}}